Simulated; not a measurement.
{"material": "amorphous Hf₅₈Al₄₂ oxynitride with 39% N", "family": "amorphous high-κ oxides", "design": {"base": "Al", "second": "Hf", "second_percent": 58, "third": null, "third_percent": 0, "fourth": null, "fourth_percent": 0, "nitrogen": 39}, "nominal_atomic_percent": {"Al": 16.81, "Hf": 23.22, "N": 23.39, "O": 36.58}, "method": "One cell of this glass, which learned potentials quenched from the melt and DFT then relaxed. One cell's values scatter about the glass's. Springs kept the hot anions from pairing. So fast a quench leaves more disorder than a real glass has, and the composition may really crystallise or unmix. VASP then calculated the cells in r²SCAN+rVV10 at one k-point, without spin. A cell counts as relaxed if no force is over 0.15 eV/Å. A learned potential proposes how the ions follow a strain or a field, and directions in which it slides are pinned. That can leave one cell's modulus a fifth too high. The moduli are Voigt's averages, an upper bound. Neighbours are counted within 1.32 times the cation's usual distance to its three nearest anions, and their means are over the cations. The mean bond length averages each kind of bond's median. The formation energy is from the elements' crystals and molecules, whose runs had their own cutoff and k-meshes, with no correction. The electrons' responses are plain r²SCAN's. The spectrum is of independent electrons on a finer mesh, with the empty bands raised by HSE06's shift. Tauc's line is fitted where α is 30,000 to 200,000 per cm, and no gap is given where it ends well below the cells' lowest transitions. The index is at 633 nm, from ε∞ in a finite field, with that spectrum's dispersion.", "check_against_measurements": {"summary": "Against measurements on dense films and bulk glasses of oxides and oxynitrides, this method's mean error, and its root-mean-square error in a change, were: density 1% low and 5% (45 cases); Young's modulus 18% low and 21% (29 cases); index 1% high and 3% (34 cases); dielectric constant κ 3% low and 37% (76 cases); Tauc gap 13% low and 23% (31 cases, and 1 with no value). Over amorphous materials of all sorts, they were 1% high and 2% for 50 bond lengths, and 1% high and 13% for 53 coordination numbers. No formation energy or thermal conductivity was compared.", "properties": {"density": {"bar": "met", "least_change_taken_as_resolved": "12%"}, "Young's modulus": {"bar": "missed, with an error in a change of 21% (23% among films), against a bar of 11% and 64% for predicting no change", "least_change_taken_as_resolved": "26%"}, "refractive index": {"bar": "missed, with an error in a change of 4.1% among films, against a bar of 3.5% and 19% for predicting no change", "least_change_taken_as_resolved": "7%"}, "dielectric constant κ": {"bar": "missed, with an error in a change of 37% (45% among films), against a bar of 15% and 90% for predicting no change", "least_change_taken_as_resolved": "57%"}, "Tauc gap": {"bar": "missed, with an error in a change of 23%, against a bar of 9% and 39% for predicting no change", "least_change_taken_as_resolved": "26%"}, "mean bond length": {"bar": "missed, with an error in a change of 2.7% among films, against a bar of 2% and 22% for predicting no change", "least_change_taken_as_resolved": "4%"}, "mean coordination number": {"bar": "missed, with an error in a change of 13% (15% among films), against a bar of 10% and 69% for predicting no change", "least_change_taken_as_resolved": "17%"}}}, "atoms_in_the_cell": {"Al": 16, "Hf": 24, "N": 24, "O": 36}, "density_g_per_cm3": 7.808, "youngs_modulus_gpa": 169.715, "mean_coordination": 5.25, "mean_bond_length_angstrom": 2.034, "formation_energy_ev_per_atom": -2.711, "static_dielectric_constant": 18.539, "refractive_index": 2.226, "tauc_gap_ev": 3.954, "bulk_modulus_gpa": 140.588, "shear_modulus_gpa": 65.335, "electronic_dielectric_constant": 4.741, "hse06_gap_between_levels_at_gamma_ev": 3.992, "failures": [], "structure_from_the_learned_potential": {"cubic_cell_side_angstrom": 10.631, "positions_angstrom": {"Al": [[9.992, 8.144, 4.956], [0.963, 8.846, 0.694], [7.341, 2.195, 10.353], [1.336, 6.279, 5.443], [3.533, 1.621, 7.053], [9.677, 5.685, 3.186], [4.53, 3.427, 4.412], [9.768, 3.558, 9.052], [6.727, 7.44, 1.299], [8.47, 2.557, 5.366], [6.767, 4.529, 1.782], [3.882, 7.846, 0.644], [8.099, 0.77, 8.095], [2.532, 10.495, 9.582], [8.959, 2.765, 2.521], [0.306, 4.514, 1.243]], "Hf": [[7.056, 8.438, 7.3], [9.459, 5.649, 6.986], [2.899, 0.361, 1.967], [1.156, 3.155, 4.335], [10.622, 0.175, 3.68], [4.053, 2.339, 10.053], [3.442, 4.975, 2.067], [4.926, 0.308, 4.883], [1.848, 6.252, 9.406], [2.257, 9.056, 6.636], [8.864, 6.377, 10.188], [7.303, 8.808, 4.243], [8.748, 9.926, 1.328], [4.504, 6.438, 6.697], [6.21, 3.385, 7.14], [0.078, 1.335, 0.077], [2.5, 8.112, 3.555], [6.323, 1.456, 2.275], [5.68, 10.163, 10.16], [1.642, 3.86, 7.472], [0.346, 0.854, 6.746], [6.931, 5.524, 4.569], [10.44, 8.823, 8.64], [5.379, 5.129, 9.879]], "N": [[2.92, 7.338, 5.482], [2.094, 1.28, 0.194], [7.21, 0.43, 0.56], [0.312, 5.082, 8.621], [4.551, 3.915, 0.664], [3.257, 2.935, 8.34], [10.453, 3.915, 2.918], [3.462, 7.014, 2.242], [5.531, 8.495, 0.518], [7.96, 4.301, 5.99], [4.938, 2.186, 5.937], [6.905, 5.803, 0.423], [7.498, 2.958, 1.323], [6.028, 2.733, 9.191], [10.274, 9.904, 10.489], [2.711, 9.212, 0.264], [2.889, 4.064, 3.792], [0.776, 9.672, 5.343], [0.6, 4.645, 5.803], [8.745, 7.446, 8.347], [1.446, 10.379, 8.123], [9.154, 9.286, 3.352], [10.092, 1.71, 5.015], [9.802, 1.129, 1.887]], "O": [[5.131, 7.952, 7.801], [5.178, 4.771, 5.55], [6.964, 10.117, 8.523], [4.686, 0.837, 0.982], [0.156, 2.463, 8.068], [4.141, 0.384, 9.022], [7.679, 1.83, 6.795], [1.237, 9.435, 2.38], [1.974, 2.129, 6.152], [9.847, 5.903, 1.357], [8.782, 1.881, 9.376], [6.411, 10.383, 3.327], [2.839, 5.584, 7.658], [4.645, 1.824, 3.382], [5.707, 5.241, 7.927], [8.529, 8.736, 5.872], [7.714, 2.228, 3.785], [10.319, 3.365, 0.088], [3.564, 10.544, 6.346], [1.859, 5.069, 0.715], [0.112, 7.24, 6.395], [5.556, 4.511, 3.128], [8.952, 6.535, 4.637], [9.477, 10.433, 7.683], [8.288, 8.046, 0.675], [1.692, 7.908, 8.278], [6.405, 7.123, 5.721], [6.225, 9.748, 5.791], [0.672, 6.954, 3.845], [3.819, 6.45, 10.102], [0.34, 7.454, 10.323], [1.702, 1.343, 3.251], [3.647, 9.825, 3.583], [8.044, 4.919, 2.973], [8.469, 4.733, 8.824], [6.692, 7.284, 3.06]]}}, "structure_relaxed_by_dft": {"cubic_cell_side_angstrom": 10.617, "positions_angstrom": {"Al": [[9.977, 8.16, 4.961], [0.966, 8.834, 0.679], [7.335, 2.192, 10.336], [1.323, 6.308, 5.483], [3.519, 1.659, 6.986], [9.681, 5.689, 3.22], [4.51, 3.422, 4.384], [9.749, 3.566, 9.053], [6.752, 7.404, 1.301], [8.426, 2.529, 5.359], [6.799, 4.518, 1.812], [3.905, 7.796, 0.623], [8.09, 0.761, 8.087], [2.544, 10.447, 9.567], [8.962, 2.733, 2.512], [0.3, 4.505, 1.255]], "Hf": [[7.025, 8.442, 7.299], [9.42, 5.654, 6.952], [2.937, 0.414, 2.025], [1.145, 3.172, 4.338], [10.615, 0.174, 3.678], [4.001, 2.314, 10.029], [3.439, 4.963, 2.036], [4.93, 0.31, 4.86], [1.877, 6.265, 9.414], [2.277, 9.064, 6.633], [8.9, 6.351, 10.169], [7.293, 8.808, 4.25], [8.731, 9.903, 1.317], [4.496, 6.443, 6.684], [6.192, 3.402, 7.123], [0.067, 1.324, 0.04], [2.49, 8.097, 3.53], [6.298, 1.474, 2.248], [5.663, 10.128, 10.155], [1.627, 3.89, 7.477], [0.338, 0.872, 6.747], [6.908, 5.52, 4.572], [10.426, 8.781, 8.587], [5.449, 5.019, 9.87]], "N": [[2.91, 7.339, 5.471], [2.101, 1.245, 0.208], [7.195, 0.442, 0.555], [0.295, 5.097, 8.655], [4.545, 3.855, 0.68], [3.269, 2.939, 8.293], [10.431, 3.905, 2.921], [3.482, 7.0, 2.24], [5.556, 8.46, 0.522], [7.922, 4.277, 5.986], [4.932, 2.205, 5.871], [6.926, 5.768, 0.441], [7.52, 2.957, 1.318], [6.023, 2.793, 9.192], [10.259, 9.885, 10.465], [2.714, 9.122, 0.206], [2.875, 4.078, 3.771], [0.777, 9.678, 5.342], [0.573, 4.669, 5.815], [8.725, 7.428, 8.326], [1.466, 10.38, 8.093], [9.147, 9.255, 3.346], [10.068, 1.711, 5.005], [9.787, 1.109, 1.869]], "O": [[5.079, 7.984, 7.786], [5.149, 4.773, 5.537], [6.956, 10.106, 8.524], [4.691, 0.822, 0.962], [0.154, 2.474, 8.074], [4.145, 0.375, 9.017], [7.638, 1.809, 6.792], [1.258, 9.437, 2.365], [1.955, 2.167, 6.139], [9.848, 5.908, 1.378], [8.769, 1.872, 9.359], [6.425, 10.399, 3.326], [2.823, 5.588, 7.643], [4.554, 1.785, 3.321], [5.685, 5.25, 7.911], [8.512, 8.745, 5.88], [7.687, 2.222, 3.77], [10.294, 3.356, 0.106], [3.563, 10.575, 6.313], [1.851, 5.049, 0.711], [0.104, 7.285, 6.427], [5.561, 4.458, 3.128], [8.945, 6.496, 4.718], [9.481, 10.427, 7.694], [8.297, 8.021, 0.654], [1.708, 7.901, 8.264], [6.385, 7.125, 5.725], [6.204, 9.734, 5.789], [0.64, 6.962, 3.869], [3.862, 6.365, 10.102], [0.32, 7.445, 10.286], [1.693, 1.367, 3.272], [3.651, 9.793, 3.578], [8.046, 4.937, 2.999], [8.437, 4.718, 8.784], [6.706, 7.274, 3.066]]}}, "run_times": ["melt and quench on the learned potential PET-MAD-S 1.6 (with VASP's single points, to correct its pressure), 6 runs (97 to 100 atoms): 6,297 to 9,077 s each on 4 vCPUs (AMD EPYC).", "r²SCAN+rVV10 relaxation in VASP, 6 runs (97 to 100 atoms): 225 to 751 s each on 16 vCPUs (AMD EPYC, Intel Xeon).", "r²SCAN response to a field in VASP, 4 runs (97 to 100 atoms): 1,240 to 1,977 s each on 16 vCPUs (AMD EPYC).", "r²SCAN+rVV10 force constants in VASP, 4 runs (97 to 100 atoms): 573 to 1,287 s each on 16 vCPUs (AMD EPYC, Intel Xeon).", "r²SCAN+rVV10 elastic constants in VASP, 6 runs (97 to 100 atoms): 691 to 1,427 s each on 16 vCPUs (AMD EPYC, Intel Xeon).", "HSE06 levels in VASP, 4 runs (97 to 100 atoms): 162 to 245 s each on 16 vCPUs (AMD EPYC, Intel Xeon).", "r²SCAN optical spectrum in VASP, 4 runs (97 to 100 atoms): 627 to 848 s each on 16 vCPUs (AMD EPYC)."]}